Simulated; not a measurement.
{"formula": "Sr2CuF6", "space_group": "Pba2", "property": "effective masses", "method": {"name": "r²SCAN without spin–orbit coupling or phonons, as the bare bands' conductivity masses, averaged over each edge's carriers at 300 K", "program": "The DFT code and BoltzTraP2 26.3.1"}, "notes": ["A carrier's mass is the harmonic mean over directions.", "The distance to the next band is the least at one k-point, among the states within 0.1 eV of the edge.", "A density-of-states mass is that of one band with both spins which would hold as many carriers.", "The moments are held in their order, which a real crystal may have lost at 300 K. Another order, even of nearly the same energy, can halve or double a heavy mass.", "Values are capped at 50 mₑ. A heavier mass is only rough, and the interpolation's noise can make it far too light.", "The remaining notes are on the crystal's structure and ground state.", "r²SCAN can choose the wrong magnetic order, or give one to a crystal that really has none."], "caution": "Some of these results are doubtful; see the notes after them.", "values": {"electron_mass_mₑ": 48, "electron_masses_by_direction_mₑ": {"along a": 29, "along b": 36, "along c": "over 50"}, "electron_density_of_states_mass_mₑ": 11, "effective_density_of_conduction_states_at_300_K_per_cm3": 9.1e+20, "conduction_bottom_at": "Γ", "distance_to_the_next_conduction_band_of_its_spin_eV": 0.0, "distance_to_the_conduction_bottom_of_the_other_spin_eV": 3.67, "hole_mass_mₑ": 50, "hole_masses_by_direction_mₑ": {"along a": 24, "along b": "over 50", "along c": "over 50"}, "hole_density_of_states_mass_mₑ": 11, "effective_density_of_valence_states_at_300_K_per_cm3": 8.6e+20, "valence_top_at": "Γ", "distance_to_the_next_valence_band_of_its_spin_eV": 0.0, "distance_to_the_valence_top_of_the_other_spin_eV": 0.47}, "structure": {"cell": {"a": 5.654, "b": 5.812, "c": 16.415}, "sites": [["Sr", "2a", 0, 0, 0], ["Sr", "2a", 0, 0, 0.3224], ["Sr", "2b", 0, 0.5, 0.4985], ["Sr", "2b", 0, 0.5, 0.8239], ["Cu", "2a", 0, 0, 0.6612], ["Cu", "2b", 0, 0.5, 0.1612], ["F", "4c", 0.1506, 0.187, 0.5812], ["F", "4c", 0.1512, 0.8135, 0.7413], ["F", "4c", 0.1651, 0.3324, 0.2416], ["F", "4c", 0.1656, 0.3327, 0.0808], ["F", "4c", 0.2426, 0.7485, 0.4105], ["F", "4c", 0.2489, 0.2444, 0.9119]], "relaxed_in": "r²SCAN", "starting_structure": "a calculated one from the Alexandria database"}, "ground_state": {"method": "r²SCAN", "program": "dft", "energy_above_hull_meV_per_atom": 40, "magnetic_order": "ferromagnetic", "kind_of_order_is_decided_in_this_method": false}, "notes_on_the_results": {"notes": ["Electrons, whose edge lies at Γ: 28.9 mₑ along a, 36.3 along b and over 9000 along c, with a harmonic mean of 48.2. Their density-of-states mass, that of one band with both spins which would hold as many carriers as all their valleys do, is 10.9 mₑ. At the edge's own wavevector, the next band of its spin lies 0.13 eV higher. Among the states within 0.1 eV of the edge, that vertical distance falls to zero. The other spin's edge lies about 3.67 eV higher.", "Holes, whose edge lies at Γ: 24.1 mₑ along a, 53 along b and over 18000 along c, with a harmonic mean of 49.6. Their density-of-states mass, that of one band with both spins which would hold as many carriers as all their valleys do, is 10.6 mₑ. At the edge's own wavevector, the next band of its spin lies 0.10 eV lower. Among the states within 0.1 eV of the edge, that vertical distance falls to zero. The other spin's edge lies about 0.47 eV lower.", "The gap of these bands, 1.27 eV, is well under HSE06's, 4.55, but HSE06 can overstate the gaps of such compounds, so either may be the nearer.", "The remaining notes are on the crystal's structure and ground state.", "The crystal's relaxation began in space group P-4b2 with 36 atoms in the primitive cell, and didn't keep that symmetry.", "Another structure of this formula, a measured one (COD 1534087) in space group Cmce, lies 38 meV per atom below the crystal.", "The magnetic order is undecided, since the lowest states are too close to rank with confidence.", "Without a U, the gap in r²SCAN of a compound with moments on an open d shell can be several times too narrow."], "on_the_method": {"known_error": "We have no test on magnets or on bands as narrow as its electrons' and holes', whose masses depend strongly on the functional, and whose real carriers often hop as small polarons."}}, "run_times": {"this_property": ["r²SCAN single point with band energies, 6 runs (36 atoms, 80 k-points, spin-polarised): from 1.9 min (bands at 46 k-points) to 7.0 min (bands at 160 k-points) on 16 vCPUs, summing to 25 min.", "BoltzTraP2, band interpolation and Boltzmann transport (36 atoms, 11 bands, 53 irreducible k-points): 6 s on 4 vCPUs (Intel Xeon).", "Together these used 6.7 vCPU-hours."]}}